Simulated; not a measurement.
{"material": "amorphous SiO₂/largely crystalline HfO₂ with an oxide layer of 75% Ga and 25% Eu", "family": "dipole layers between amorphous silica and largely crystalline hafnia", "design": {"dopant": "Eu", "codopant": "Ga", "share": 75}, "added_cations_1e14_per_cm2": {"Eu": 1.81, "Ga": 5.44}, "method": "Learned potentials made this structure. NEP89 quenched the two films, and PET-MAD relaxed them, and then, with every mass set to 25 u, melted the middle of the stack at 5000 K, held it at 3200 K for 4.5 ps, cooled it to 1400 K in 9 ps and then to 100 K, and relaxed it. r²SCAN in VASP at 420 eV (PAW, Γ point, dipole correction) then relaxed it for up to 12 steps, towards 0.12 eV/Å. Atoms tagged 0 stayed where the potentials put them, and those tagged 2 moved as one body. A threshold shift is the vacuum step of a blank, which is the same stack with a layer of HfO₂, less this stack's. The learned potential is poor for open 4f shells, so it melted Y in place of Eu, and only the DFT relaxation tells the two apart. There Eu is trivalent, with its 4f electrons held in the core, so their levels are left out of the gap. Our DFT code has no PAW file of Eu, Gd or Yb with 4f in the core, so VASP calculated these cells. The undoped ones are our DFT code's.", "check_against_measurements": "This method missed its check: for six elements, differences between mean shifts were 0.32 V off, where 0.25 was allowed and predicting no change gives 0.44. That supports a large change's direction, and not its size. The other quantities are unchecked. No measured shift was compared for Eu. No measured shift was compared for Ga.", "limits": "There is no silicon channel, gate metal or fixed charge, and the layer was put at the interface by hand. The potentials have no explicit long-range electrostatics. PET-MAD's energies favour large dipoles more than r²SCAN's do, so it probably exaggerates differences between layers. The slab's free faces can set its gap. The melt's height is fixed by an assumed volume for each oxide, which the added thickness mostly repeats.", "note": "This is one small glass. Its step scatters from glass to glass by 0.6 to 1.2 V, depending on the layer, so only the mean of many is a prediction. A state's shares are of its weight inside VASP's PAW spheres, and another division would give other shares.", "zero_of_the_shifts": "The blank only adds HfO₂ to HfO₂, which should shift nothing, yet its vacuum step lies 0.26 ± 0.05 V from that of the stack with no layer, for an unknown cause. So the zero of these shifts is unsure by about that much, and those from the blank were mostly more negative than the measured ones. This layer's mean shift is negative from the blank and positive from the stack with no layer, so the calculation doesn't show which way it moves a threshold.", "threshold_shift_of_all_cells_V": {"mean": -0.096, "standard_error": 0.076, "cells": 128, "mean_from_the_stack_with_no_layer": 0.169}, "r2SCAN": {"vacuum_step_hafnia_less_silica_eV": -1.407, "slab_gap_eV": 3.701, "highest_filled_state_shares": {"Si": 0.01, "O": 0.94, "Hf": 0.0, "Eu": 0.03, "Ga": 0.01}, "lowest_empty_state_shares": {"Si": 0.01, "O": 0.35, "Hf": 0.22, "Eu": 0.04, "Ga": 0.38}, "threshold_shift_V": -0.121, "largest_force_left_eV_per_angstrom": 0.108, "dopants": {"Eu": {"effective_coordination_number": 5.07, "oxygen_bond_angstrom": 2.331, "share_of_its_oxygens_on_Si": 0.67, "share_of_its_oxygens_on_Hf": 0.22}, "Ga": {"effective_coordination_number": 3.72, "oxygen_bond_angstrom": 1.861, "share_of_its_oxygens_on_Si": 0.18, "share_of_its_oxygens_on_Hf": 0.65}}, "Si_O_Si_bridges": 44, "oxygens_on_one_Si": 8, "O_O_bonds": 0}, "structure_from_the_learned_potentials": {"cell_angstrom": [10.5, 10.5, 29.0], "elements": "Si O O O O O O O O O Si O Si O O Si Si Si O O O O Si O O O O O Si O O Si O O O Si Si O O O O O O O O Si O Si O O Si Si Si O Si Si Si Si O O Si O O Si O O O Si O O Si O O O Hf Hf Hf O O Hf Hf O O O O Hf O O O Hf O O Hf O O O Hf O O Hf Hf Hf O Hf O O O O Hf O Hf O O O Hf Hf O O O O Hf O Hf O Hf O O O O Hf O O O O O O O Hf O O O O Hf Hf O Eu O O O O Eu O Ga O O O Ga Ga O O Ga O Ga Ga", "tags": "10111111100010110000100100100100111111000100100010111111100011001100011121121111111122221112121212122121122122222111212221212212122211211121122211111111111111111111", "positions_angstrom": [[6.56, 4.197, 11.612], [1.604, 3.578, 8.732], [8.827, 1.579, 9.9], [0.553, 2.924, 11.072], [7.266, 5.59, 12.158], [8.079, 9.599, 9.822], [7.177, 0.501, 11.795], [5.894, 4.64, 10.203], [5.495, 9.336, 10.681], [5.848, 6.997, 9.095], [1.526, 3.075, 7.199], [8.261, 9.441, 5.468], [8.258, 1.661, 11.428], [1.726, 1.472, 7.134], [9.724, 6.896, 12.071], [0.447, 7.973, 11.944], [8.939, 3.014, 6.114], [4.393, 4.19, 7.141], [9.164, 0.213, 7.591], [5.529, 4.785, 6.082], [4.735, 1.3, 10.3], [5.599, 0.946, 6.296], [9.341, 0.075, 5.973], [0.353, 9.119, 13.079], [7.541, 5.536, 7.652], [2.897, 3.779, 6.535], [4.052, 0.995, 12.75], [0.413, 10.182, 5.711], [8.28, 0.438, 8.911], [1.974, 7.423, 12.24], [4.138, 5.215, 8.374], [7.196, 8.347, 6.1], [1.811, 5.186, 10.985], [7.476, 8.232, 11.951], [0.774, 0.507, 10.206], [0.538, 1.391, 11.576], [1.431, 9.63, 9.627], [5.401, 3.246, 12.269], [1.435, 9.415, 7.951], [3.192, 10.084, 6.063], [8.231, 4.339, 5.41], [9.553, 1.262, 12.327], [5.116, 2.912, 7.837], [6.744, 0.899, 8.626], [8.293, 6.684, 9.917], [7.1, 5.345, 6.092], [7.702, 2.66, 7.138], [7.386, 6.855, 8.596], [2.948, 9.696, 10.291], [7.171, 6.848, 5.412], [1.794, 3.686, 10.373], [4.928, 5.811, 9.631], [4.324, 2.13, 11.666], [7.812, 3.178, 11.592], [4.442, 10.275, 9.885], [8.182, 6.808, 11.543], [7.045, 9.53, 11.09], [1.708, 10.411, 6.695], [7.702, 8.119, 7.629], [9.097, 1.572, 5.322], [3.468, 0.625, 16.177], [3.392, 2.224, 16.56], [4.488, 10.1, 8.292], [6.295, 1.896, 7.434], [0.582, 8.459, 10.367], [1.402, 0.984, 12.847], [5.653, 8.899, 6.118], [4.717, 10.113, 6.683], [10.487, 3.394, 6.625], [3.116, 3.014, 11.012], [2.878, 6.123, 11.806], [3.949, 6.531, 10.659], [4.662, 5.973, 23.678], [1.169, 5.952, 19.986], [5.121, 6.075, 18.272], [6.101, 9.476, 22.151], [10.375, 2.417, 18.339], [1.287, 7.66, 17.954], [8.86, 9.552, 19.732], [7.735, 0.746, 19.484], [2.563, 7.706, 19.556], [8.883, 2.502, 19.757], [2.657, 7.624, 15.078], [9.123, 0.774, 17.929], [2.221, 5.975, 23.626], [0.851, 2.475, 22.146], [9.913, 9.475, 23.678], [4.986, 0.726, 21.86], [8.913, 5.945, 19.846], [5.19, 2.663, 18.103], [6.378, 9.521, 20.021], [10.235, 7.725, 21.863], [5.127, 9.364, 18.417], [4.987, 7.724, 21.864], [9.265, 7.71, 18.14], [10.237, 4.226, 21.862], [10.315, 9.534, 18.193], [2.221, 2.476, 23.619], [0.182, 2.837, 16.106], [8.767, 4.224, 23.255], [6.104, 2.475, 22.156], [7.802, 4.271, 19.553], [9.913, 5.974, 23.677], [7.817, 7.745, 19.574], [1.111, 9.42, 19.923], [4.986, 4.224, 21.863], [2.262, 0.723, 21.664], [1.137, 2.467, 20.021], [0.852, 5.976, 22.152], [2.221, 9.479, 23.624], [3.514, 4.223, 23.252], [7.472, 2.478, 23.634], [7.514, 4.22, 21.671], [1.097, 0.768, 18.069], [2.641, 4.168, 19.596], [10.394, 6.042, 18.383], [7.514, 0.73, 21.671], [0.045, 9.167, 16.144], [7.513, 7.725, 21.67], [4.662, 9.474, 23.675], [3.515, 0.723, 23.249], [6.558, 4.418, 17.914], [6.101, 5.974, 22.153], [6.371, 5.962, 19.979], [3.516, 7.723, 23.253], [7.471, 9.478, 23.624], [3.71, 9.441, 19.906], [2.264, 4.226, 21.665], [4.045, 4.313, 18.073], [8.766, 7.724, 23.254], [9.915, 2.474, 23.675], [10.235, 0.724, 21.86], [3.681, 5.991, 19.808], [9.274, 4.268, 17.927], [4.662, 2.472, 23.678], [3.664, 2.283, 19.493], [6.282, 0.643, 17.922], [2.471, 0.62, 19.536], [7.472, 5.976, 23.626], [6.035, 2.654, 16.166], [8.087, 4.592, 15.114], [2.264, 7.724, 21.669], [0.851, 9.475, 22.15], [8.767, 0.724, 23.254], [3.955, 7.724, 17.993], [2.781, 9.869, 13.31], [1.369, 4.097, 18.036], [3.763, 5.712, 13.067], [8.124, 0.523, 15.064], [5.134, 5.713, 15.986], [10.187, 0.224, 14.551], [3.556, 0.045, 17.726], [3.548, 5.974, 14.876], [2.292, 4.733, 15.191], [0.038, 6.033, 16.28], [6.349, 2.556, 19.845], [6.506, 4.451, 15.916], [6.566, 0.914, 15.773], [2.245, 0.158, 15.258], [4.9, 0.102, 15.555], [9.64, 4.428, 15.952], [6.456, 7.779, 18.073], [1.101, 7.62, 15.997], [2.012, 3.45, 16.314]]}, "structure_after_r2SCAN": {"cell_angstrom": [10.5, 10.5, 29.0], "elements": "Si O O O O O O O O O Si O Si O O Si Si Si O O O O Si O O O O O Si O O Si O O O Si Si O O O O O O O O Si O Si O O Si Si Si O Si Si Si Si O O Si O O Si O O O Si O O Si O O O Hf Hf Hf O O Hf Hf O O O O Hf O O O Hf O O Hf O O O Hf O O Hf Hf Hf O Hf O O O O Hf O Hf O O O Hf Hf O O O O Hf O Hf O Hf O O O O Hf O O O O O O O Hf O O O O Hf Hf O Eu O O O O Eu O Ga O O O Ga Ga O O Ga O Ga Ga", "tags": "10111111100010110000100100100100111111000100100010111111100011001100011121121111111122221112121212122121122122222111212221212212122211211121122211111111111111111111", "positions_angstrom": [[6.498, 4.207, 11.642], [1.604, 3.578, 8.732], [8.805, 1.606, 9.879], [0.518, 2.913, 11.026], [7.202, 5.608, 12.171], [8.087, 9.599, 9.824], [7.138, 0.52, 11.752], [5.799, 4.662, 10.256], [5.478, 9.331, 10.668], [5.848, 6.997, 9.095], [1.526, 3.075, 7.199], [8.261, 9.441, 5.468], [8.213, 1.69, 11.397], [1.726, 1.472, 7.134], [9.69, 6.837, 12.047], [0.381, 7.936, 11.868], [8.939, 3.014, 6.114], [4.393, 4.19, 7.141], [9.164, 0.213, 7.591], [5.529, 4.785, 6.082], [4.694, 1.301, 10.292], [5.599, 0.946, 6.296], [9.341, 0.075, 5.973], [0.268, 9.106, 12.956], [7.541, 5.536, 7.652], [2.897, 3.779, 6.535], [4.031, 0.96, 12.732], [0.413, 10.182, 5.711], [8.28, 0.438, 8.911], [1.913, 7.41, 12.177], [4.138, 5.215, 8.374], [7.196, 8.347, 6.1], [1.764, 5.187, 10.916], [7.463, 8.241, 11.944], [0.707, 0.481, 10.142], [0.494, 1.376, 11.509], [1.397, 9.608, 9.603], [5.367, 3.224, 12.303], [1.435, 9.415, 7.951], [3.192, 10.084, 6.063], [8.231, 4.339, 5.41], [9.514, 1.282, 12.281], [5.116, 2.912, 7.837], [6.744, 0.899, 8.626], [8.274, 6.67, 9.924], [7.1, 5.345, 6.092], [7.702, 2.66, 7.138], [7.386, 6.855, 8.596], [2.912, 9.695, 10.292], [7.171, 6.848, 5.412], [1.773, 3.671, 10.358], [4.891, 5.844, 9.626], [4.288, 2.118, 11.673], [7.762, 3.204, 11.564], [4.416, 10.27, 9.883], [8.137, 6.797, 11.547], [7.031, 9.536, 11.075], [1.708, 10.411, 6.695], [7.702, 8.119, 7.629], [9.097, 1.572, 5.322], [3.234, 0.473, 15.967], [3.169, 2.072, 16.314], [4.488, 10.1, 8.292], [6.295, 1.896, 7.434], [0.542, 8.413, 10.295], [1.39, 0.952, 12.739], [5.653, 8.899, 6.118], [4.717, 10.113, 6.683], [10.487, 3.394, 6.625], [3.091, 3.017, 11.016], [2.825, 6.135, 11.709], [3.865, 6.616, 10.569], [4.421, 5.782, 23.362], [0.916, 5.747, 19.694], [4.884, 5.898, 17.997], [5.86, 9.285, 21.835], [10.137, 2.22, 18.058], [1.047, 7.437, 17.696], [8.597, 9.365, 19.444], [7.492, 0.562, 19.186], [2.332, 7.523, 19.266], [8.637, 2.315, 19.451], [2.469, 7.489, 14.923], [8.893, 0.584, 17.656], [1.98, 5.784, 23.311], [0.61, 2.284, 21.83], [9.672, 9.283, 23.362], [4.745, 0.534, 21.544], [8.659, 5.74, 19.533], [4.931, 2.489, 17.828], [6.133, 9.336, 19.727], [9.994, 7.534, 21.547], [4.888, 9.178, 18.144], [4.746, 7.532, 21.549], [9.035, 7.523, 17.885], [9.996, 4.034, 21.546], [10.064, 9.345, 17.946], [1.98, 2.284, 23.303], [-0.034, 2.613, 15.809], [8.526, 4.032, 22.939], [5.863, 2.283, 21.84], [7.562, 4.072, 19.256], [9.672, 5.783, 23.362], [7.575, 7.551, 19.277], [0.87, 9.23, 19.633], [4.746, 4.032, 21.548], [2.021, 0.531, 21.348], [0.882, 2.288, 19.722], [0.611, 5.784, 21.836], [1.98, 9.287, 23.309], [3.274, 4.031, 22.936], [7.231, 2.286, 23.318], [7.274, 4.029, 21.355], [0.858, 0.579, 17.796], [2.393, 3.995, 19.298], [10.146, 5.849, 18.099], [7.273, 0.539, 21.355], [-0.205, 8.978, 15.937], [7.272, 7.533, 21.354], [4.421, 9.282, 23.359], [3.274, 0.532, 22.934], [6.316, 4.217, 17.638], [5.86, 5.782, 21.838], [6.129, 5.769, 19.684], [3.275, 7.532, 22.937], [7.23, 9.287, 23.309], [3.462, 9.254, 19.624], [2.023, 4.035, 21.35], [3.808, 4.138, 17.805], [8.525, 7.533, 22.938], [9.674, 2.282, 23.359], [9.994, 0.533, 21.544], [3.427, 5.81, 19.509], [9.034, 4.064, 17.628], [4.421, 2.281, 23.362], [3.402, 2.115, 19.206], [6.048, 0.453, 17.64], [2.233, 0.442, 19.253], [7.231, 5.784, 23.311], [5.755, 2.464, 15.903], [7.844, 4.32, 14.821], [2.023, 7.533, 21.353], [0.61, 9.284, 21.834], [8.526, 0.533, 22.938], [3.72, 7.55, 17.725], [2.732, 9.739, 13.17], [1.122, 3.912, 17.743], [3.742, 5.683, 12.93], [7.896, 0.411, 14.827], [4.943, 5.567, 15.789], [10.064, 0.234, 14.472], [3.35, -0.084, 17.509], [3.369, 5.852, 14.716], [2.109, 4.579, 14.906], [-0.211, 5.844, 16.003], [6.106, 2.358, 19.557], [6.263, 4.244, 15.647], [6.316, 0.726, 15.508], [1.982, -0.008, 15.119], [4.631, -0.107, 15.315], [9.408, 4.224, 15.666], [6.216, 7.596, 17.799], [0.86, 7.452, 15.748], [1.791, 3.297, 16.033]]}, "run_times": ["melt and quench of 2 cells with the learned potential PET-MAD, 64 runs (164 atoms): 3,142 to 5,667 s each on 4 vCPUs (AMD EPYC).", "r²SCAN relaxation in VASP, 128 runs (164 atoms): 1,102 to 7,473 s each on 16 vCPUs (AMD EPYC, Intel Xeon).", "HSE06 single point in VASP, 4 runs (164 atoms): 1,458 to 1,995 s each on 16 vCPUs (AMD EPYC, Intel Xeon)."]}